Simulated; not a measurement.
{"formula": "Bi2MnCrO6", "space_group": "P1", "property": "refractive index and optical absorption", "method": {"name": "r²SCAN+U by independent particles, moved to HSE06's gap, without excitons, local fields, phonons or spin–orbit coupling", "program": "dft", "known_error": "We have no test on magnets, and in our tests on 54 other crystals with direct gaps over 1.2 eV, it missed the refractive index measured below the gap by 3% on average."}, "notes": ["The onsets share the error of HSE06's gap. In our tests on 44 magnetic insulators of 3d metals, HSE06 missed the measured gap, mostly an edge of absorption, by 0.7 eV on average, and was usually too wide.", "Coordinates of k are in the reciprocal axes of the conventional cell.", "The remaining notes are on the crystal's structure and ground state.", "In our tests on oxides, the gap in r²SCAN with a U missed measured ones by 0.5 eV on average, and was about as often too wide as too narrow.", "r²SCAN+U can choose the wrong magnetic order, or give one to a crystal that really has none."], "caution": "Some of these results are doubtful; see the notes after them.", "values": {"refractive_index_at_long_wavelengths": 2.46, "electronic_permittivity": 6.06, "refractive_index_at_589_nm": 2.63, "refractive_index_at_589_nm_by_polarisation": {"nearly perpendicular to the ab plane": 2.44, "at 13° from a": 2.73, "at 15° from b": 2.73}, "birefringence_at_long_wavelengths": 0.189, "birefringence_at_589_nm": 0.29, "abbe_number": null, "onset_of_direct_absorption_at_1_per_μm_eV": 2.4, "onset_above_band_gap_eV": 0.35, "onset_of_direct_absorption_at_10_per_μm_eV": 2.91, "direct_absorption_at_589_nm_per_μm": 0, "efficiency_of_an_ideal_solar_cell_0.5_μm_thick_by_direct_absorption_percent": 12.9}, "structure": {"cell": {"a": 5.392, "b": 5.451, "c": 5.637, "alpha": 118.69, "beta": 117.7, "gamma": 90.14}, "sites": [["Bi", "1a", 0, 0, 0], ["Bi", "1a", 0.4858, 0.5043, 0.0018], ["Mn", "1a", 0.7693, 0.3329, 0.5554], ["Cr", "1a", 0.2806, 0.8421, 0.5664], ["O", "1a", 0.0765, 0.1501, 0.5602], ["O", "1a", 0.1155, 0.6424, 0.1063], ["O", "1a", 0.4506, 0.1083, 0.0492], ["O", "1a", 0.5474, 0.6088, 0.6616], ["O", "1a", 0.6112, 0.1161, 0.6637], ["O", "1a", 0.9645, 0.6384, 0.5547]], "relaxed_in": "r²SCAN+U (U = 1.7 eV on Mn and 1 eV on Cr)", "starting_structure": "a calculated one from the Alexandria database"}, "ground_state": {"method": "r²SCAN+U", "program": "dft", "energy_above_hull_meV_per_atom": 41, "magnetic_order": "ferromagnetic"}, "notes_on_the_results": {"notes": ["Every transition is moved up by 1.33 eV, which makes the least direct gap 2.21 eV, as in HSE06. The band gap in HSE06 is 2.05 eV, and without phonons nothing is absorbed between the two.", "The transition across r²SCAN+U's least direct gap, at the zone-boundary point k = (0.5, −0.5, 0), is weak: its Kane energy 2|p|²/m is 0.03 eV, as a mean over polarisations. The first transition at that point whose mean Kane energy is 1 eV or more lies 2.37 eV higher.", "Some polarisation reaches 1 per μm at 2.38 eV, and at 2.60 eV all of them do, a spread of 0.23 eV. The first polarisation lies at 35° from a and the last at 36° from c, 88° apart.", "Up to 9 eV, the mean ε₂, smoothed, has peaks of 2.1 at 3.1 eV and 9.8 at 6.9 eV.", "The mean index rises by 0.2481 from 656 to 486 nm, for an Abbe number of 6.6, which doesn't count, since the crystal absorbs at or near those wavelengths.", "Sunlight (AM1.5G) offers 13.4 mA/cm² above the band gap of 2.05 eV, of which a film 500 nm thick on a mirror, with no reflection at its front, absorbs 8.0 by direct transitions. With only the radiative loss of a perfect absorber with that gap, a film's efficiency would be 12.9%. That is as uncertain as the absorption near the edge.", "The shift exceeds the gap that it corrects, so the strength of the absorption near the edge is uncertain. Where that absorption is strong, the index is uncertain too, even at long wavelengths. In a magnet one shift for all transitions is crude, and those within an ion's own shell, which colour many such crystals, are missing. If p, d or f levels of Bi form a band edge, spin–orbit coupling mixes them, which can brighten a weak or forbidden transition, though not one that parity forbids, and can shrink the spread between polarisations."]}, "run_times": {"this_property": ["HSE06 single point with band energies (10 atoms, 4×4×4 k-mesh, bands at 2 k-points, spin-polarised): 48 s on 16 vCPUs (AMD EPYC).", "r²SCAN+U single point with independent-particle optics, 2 runs (10 atoms, 392 k-points, spin-polarised): 87 s (1 k-point for the optics, 24 empty bands) and 5.7 min (39 empty bands) on 16 vCPUs (AMD EPYC).", "Together these used 2.1 vCPU-hours."]}}